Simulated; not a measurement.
{"formula": "HoAu2", "space_group": "I4/mmm", "property": "relaxed structure and ground state", "method": {"name": "PBE", "program": "VASP 6.6.1", "in_general": "The crystal is relaxed with density functional theory in VASP, a plane-wave PAW code, using PBE, a GGA functional, with spin. DFT starts from a learned potential's guess (PET-MAD or PET-OMat) where that lies near the starting structure, and from the starting structure too where the guess goes far. A few collinear magnetic orders are tried wherever a moment survives, and the relaxation keeps the starting symmetry unless such an order lowers it. All this is at 0 K, for perfectly ordered crystals, without zero-point energy, spin–orbit coupling, a Hubbard U or long-range dispersion forces. VASP gives the energies, forces and stresses, and our own optimiser moves the atoms and the cell, with the stress corrected for the finite cutoff.", "caveats": ["Holding 4f in the core can leave false steps in formation energy against La and Lu, which keep it in the valence. We haven't measured them in PBE. A frozen 4f shell overstates the lanthanides' contraction. In our r²SCAN tests against measured cells, insulators' volumes were typically 2% too large with Pr or Nd and 1 to 2% too small with Dy to Tm, against 0.5% too large with Y, La or Lu.", "Our PAW files hold the 4f electrons of Ho in the core, as those of a trivalent ion, so its 4f moments and levels are left out unless a method treats that shell by name."]}, "notes": ["Ho is calculated as trivalent, with its 4f electrons held in the core, so their moment and levels are left out.", "Holding 4f in the core can leave false steps in formation energy against La and Lu, which keep it in the valence. We haven't measured them in PBE. A frozen 4f shell overstates the lanthanides' contraction. In our r²SCAN tests against measured cells, insulators' volumes were typically 2% too large with Pr or Nd and 1 to 2% too small with Dy to Tm, against 0.5% too large with Y, La or Lu."], "structure": {"cell": {"a": 3.729, "c": 9.038}, "sites": [["Ho", "2a", 0, 0, 0], ["Au", "4e", 0, 0, 0.3355]], "relaxed_in": "PBE", "starting_structure": "a measured one from the Crystallography Open Database", "before_relaxation": {"space_group": "I4/mmm", "cell": {"a": 3.677, "c": 8.94}, "sites": [["Ho", "2a", 0, 0, 0], ["Au", "4e", 0, 0, 0.333]]}}, "values": {"volume_Å3_per_atom": 20.95, "density_g_per_cm3": 14.77, "formation_energy_eV_per_atom": -0.888, "band_gap_eV": 0.0, "magnetic_order_without_4f_moments": "none"}, "measured": ["Measured at an unlisted temperature: a = 3.677 Å and c = 8.940 Å (Atoji, The Journal of Chemical Physics, 1972; COD 1510419). The relaxed volume is 4.0% larger. In the measured cell, the relaxed fractional coordinates put every atom within 0.03 Å of its measured place."], "notes_on_the_results": {"notes": ["Relaxed HoAu₂: space group I4/mmm, 3 atoms in the primitive cell, 20.95 Å³ per atom, 14.77 g/cm³", "Neighbours: Ho has 10 Au at 3.03 Å and 4 Ho at 3.73 Å. Au has 5 Au (1 at 2.97 and 4 at 3.06 Å) and 5 Ho at 3.03 Å.", "Formation energy: −0.888 eV per atom, from hcp Ho (space group P6_3/mmc) and fcc Au (space group Fm-3m).", "Magnetism: no moments. No lower state came from starting with parallel spins. Ho's 4f moment is left out, since its 4f electrons are held in the core.", "Band gap (PBE): none, so it is a metal. The density of states at the Fermi level, averaged over about 0.1 eV, is 0.36 per eV per atom."]}, "run_times": {"this_calculation": ["VASP, PBE single point, 3 runs (3 atoms, light settings): from 12 s (400 k-points) to 32 s (400 k-points, spin-polarised) on 16 vCPUs (AMD EPYC), summing to 61 s.", "The learned potential PET-OMat, finite-difference Hessian to precondition DFT's relaxation, 2 runs (3 atoms): 10 s each on 4 vCPUs (AMD EPYC).", "VASP, PBE relaxation, 2 runs (3 atoms, 2 steps): 26 s (400 k-points) and 35 s (1,600 k-points) on 16 vCPUs (Intel Xeon).", "VASP, PBE single point with band energies (3 atoms, 864 k-points, bands at 153 k-points): 23 s on 16 vCPUs (Intel Xeon).", "Together these used 40 vCPU-minutes."]}}